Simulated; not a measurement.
{"formula": "YIrPdGe2", "space_group": "I-4m2", "property": "band gap", "method": {"name": "HSE06, without phonons or spin–orbit coupling", "program": "dft", "known_error": "In our tests HSE06 closed several narrow gaps, of up to 0.3 eV, and an optical one of 0.75 eV. A zero can also be false where the real crystal has a lower symmetry."}, "values": {"band_gap_eV": 0.0, "band_gap_with_spin_orbit_eV": null}, "structure": {"cell": {"a": 4.167, "c": 10.273}, "sites": [["Y", "2a", 0, 0, 0], ["Ir", "2c", 0, 0.5, 0.25], ["Pd", "2d", 0, 0.5, 0.75], ["Ge", "4e", 0, 0, 0.3805]], "relaxed_in": "r²SCAN", "starting_structure": "a calculated one from the Alexandria database"}, "ground_state": {"method": "r²SCAN", "program": "dft", "energy_above_hull_meV_per_atom": 68, "band_gap_eV": 0.0, "band_gap_with_spin_orbit_eV": 0.0, "magnetic_order": "none"}, "notes_on_the_results": {"notes": ["HSE06 with spin–orbit coupling wasn't run, since so plain a metal would have no gap with it either."]}, "run_times": {"this_property": ["HSE06 single point with band energies (5 atoms, 243 k-points, bands at 10 k-points): 22 s on 16 vCPUs (AMD EPYC)."]}}